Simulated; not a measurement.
{"material": "amorphous Al₅₇Si₂₅Mg₁₈ oxide", "family": "silicate glasses and oxynitrides", "design": {"base": "Al", "second": "Si", "second_percent": 25, "third": "Mg", "third_percent": 18, "fourth": null, "fourth_percent": 0, "nitrogen": 0}, "nominal_atomic_percent": {"Al": 22.49, "Mg": 7.1, "O": 60.55, "Si": 9.86}, "method": "One cell of this glass, which learned potentials quenched from the melt and DFT then relaxed. One cell's values scatter about the glass's. Springs kept the hot anions from pairing. So fast a quench leaves more disorder than a real glass has, and the composition may really crystallise or unmix. VASP then calculated the cells in r²SCAN+rVV10 at one k-point, without spin. A learned potential proposes how the ions follow a strain or a field, and directions in which it slides are pinned. That can leave one cell's modulus a fifth too high. The moduli are Voigt's averages, an upper bound. Neighbours are counted within 1.32 times the cation's usual distance to its three nearest anions, and their means are over the cations. The mean bond length averages each kind of bond's median. The formation energy is from the elements' crystals and molecules, with no correction. The electrons' responses are plain r²SCAN's. The spectrum is of independent electrons on a finer mesh, with the empty bands raised by HSE06's shift. Tauc's line is fitted where α is 30,000 to 200,000 per cm, and no gap is given where it ends well below the cells' lowest transitions. The index is at 633 nm, from ε∞ in a finite field, with that spectrum's dispersion.", "check_against_measurements": {"summary": "Against measurements on dense films and bulk glasses of oxides and oxynitrides, this method's mean error, and its root-mean-square error in a change, were: density 1% low and 5% (45 cases); Young's modulus 18% low and 21% (29 cases); index 1% high and 3% (34 cases); dielectric constant κ 3% low and 37% (76 cases); Tauc gap 13% low and 23% (31 cases, and 1 with no value). Over amorphous materials of all sorts, they were 1% high and 2% for 50 bond lengths, and 1% high and 13% for 53 coordination numbers. No formation energy or thermal conductivity was compared.", "properties": {"density": {"bar": "met", "least_change_taken_as_resolved": "12%"}, "Young's modulus": {"bar": "missed, with an error in a change of 21% (23% among films), against a bar of 11% and 64% for predicting no change", "least_change_taken_as_resolved": "26%"}, "refractive index": {"bar": "missed, with an error in a change of 4.1% among films, against a bar of 3.5% and 19% for predicting no change", "least_change_taken_as_resolved": "7%"}, "dielectric constant κ": {"bar": "missed, with an error in a change of 37% (45% among films), against a bar of 15% and 90% for predicting no change", "least_change_taken_as_resolved": "45%"}, "Tauc gap": {"bar": "missed, with an error in a change of 23%, against a bar of 9% and 39% for predicting no change", "least_change_taken_as_resolved": "26%"}, "mean bond length": {"bar": "missed, with an error in a change of 2.7% among films, against a bar of 2% and 22% for predicting no change", "least_change_taken_as_resolved": "4%"}, "mean coordination number": {"bar": "missed, with an error in a change of 13% (15% among films), against a bar of 10% and 69% for predicting no change", "least_change_taken_as_resolved": "17%"}}}, "atoms_in_the_cell": {"Al": 22, "Mg": 7, "O": 58, "Si": 9}, "density_g_per_cm3": 3.001, "youngs_modulus_gpa": 109.154, "mean_coordination": 4.526, "mean_bond_length_angstrom": 1.821, "formation_energy_ev_per_atom": -3.122, "bulk_modulus_gpa": 96.196, "shear_modulus_gpa": 41.634, "failures": [], "structure_from_the_learned_potential": {"cubic_cell_side_angstrom": 10.268, "positions_angstrom": {"Al": [[6.271, 9.019, 2.659], [8.081, 4.295, 9.082], [5.992, 4.362, 6.633], [8.515, 3.72, 6.221], [3.534, 7.654, 5.426], [5.796, 2.565, 2.521], [5.633, 1.75, 5.506], [6.902, 1.307, 8.032], [1.339, 3.082, 6.687], [4.842, 1.494, 0.134], [2.515, 2.657, 2.415], [8.157, 2.328, 0.47], [5.117, 9.543, 7.625], [6.345, 7.432, 5.5], [2.881, 9.405, 9.592], [4.591, 4.637, 4.233], [10.235, 7.582, 0.116], [0.476, 4.417, 0.686], [2.511, 6.75, 0.193], [8.107, 1.26, 3.464], [0.787, 1.093, 4.236], [2.378, 5.735, 3.319]], "Mg": [[4.946, 4.508, 0.776], [1.716, 9.811, 6.915], [9.655, 0.97, 6.614], [1.773, 1.877, 9.66], [7.872, 7.692, 8.394], [7.27, 5.618, 3.635], [1.579, 8.242, 2.955]], "O": [[2.901, 8.951, 4.347], [9.294, 8.669, 9.349], [6.247, 5.63, 5.357], [8.301, 6.225, 9.649], [1.549, 4.671, 5.977], [5.58, 0.564, 9.033], [4.879, 3.427, 5.451], [9.986, 8.093, 1.785], [4.834, 9.983, 2.849], [1.654, 3.106, 0.908], [4.149, 0.883, 5.15], [7.97, 9.836, 2.847], [3.191, 0.673, 0.063], [9.17, 0.854, 0.285], [6.997, 2.72, 6.431], [1.575, 8.31, 10.04], [3.34, 5.262, 9.88], [6.495, 1.741, 3.91], [3.916, 8.048, 10.208], [8.778, 4.22, 4.49], [2.362, 3.235, 8.18], [7.783, 7.92, 6.454], [2.236, 7.281, 6.542], [0.351, 9.808, 3.404], [6.515, 1.774, 1.123], [4.218, 2.423, 1.785], [1.201, 6.626, 4.258], [7.968, 6.314, 2.049], [9.248, 1.272, 4.737], [9.867, 2.98, 6.99], [4.559, 3.09, 9.614], [9.43, 3.664, 10.099], [7.698, 4.838, 7.411], [0.804, 6.003, 10.254], [2.435, 0.999, 3.234], [7.509, 2.598, 9.027], [2.529, 6.79, 1.96], [6.016, 8.228, 8.66], [0.718, 0.454, 8.632], [4.973, 8.211, 6.238], [1.377, 1.367, 5.954], [6.355, 8.803, 0.951], [3.792, 6.217, 4.419], [5.759, 4.348, 2.867], [5.8, 6.395, 0.383], [7.027, 4.327, 0.406], [10.185, 9.257, 6.292], [9.969, 6.605, 6.398], [3.348, 9.566, 7.904], [8.673, 2.61, 2.382], [6.369, 7.724, 3.801], [0.058, 4.812, 2.354], [6.109, 0.435, 6.659], [8.431, 0.367, 8.012], [3.058, 4.141, 3.28], [9.054, 7.894, 4.249], [4.68, 4.805, 7.685], [0.774, 2.738, 3.552]], "Si": [[7.362, 5.895, 0.692], [9.713, 3.633, 3.243], [9.328, 8.899, 3.006], [9.49, 0.039, 9.219], [9.305, 8.001, 5.849], [3.667, 0.09, 3.882], [1.199, 6.228, 5.861], [3.678, 4.119, 8.726], [5.523, 7.949, 10.183]]}}, "structure_relaxed_by_dft": {"cubic_cell_side_angstrom": 10.247, "positions_angstrom": {"Al": [[6.253, 9.006, 2.649], [8.083, 4.268, 9.066], [5.984, 4.354, 6.623], [8.508, 3.723, 6.218], [3.512, 7.641, 5.424], [5.786, 2.562, 2.525], [5.627, 1.751, 5.497], [6.88, 1.3, 8.03], [1.345, 3.063, 6.672], [4.821, 1.475, 0.162], [2.509, 2.649, 2.419], [8.143, 2.322, 0.477], [5.1, 9.527, 7.609], [6.325, 7.43, 5.488], [2.853, 9.378, 9.573], [4.579, 4.64, 4.228], [10.178, 7.522, 0.078], [0.488, 4.398, 0.682], [2.5, 6.738, 0.18], [8.09, 1.257, 3.447], [0.78, 1.086, 4.222], [2.365, 5.729, 3.304]], "Mg": [[4.958, 4.509, 0.778], [1.71, 9.795, 6.902], [9.633, 0.965, 6.593], [1.76, 1.863, 9.645], [7.856, 7.662, 8.357], [7.261, 5.624, 3.648], [1.575, 8.243, 2.922]], "O": [[2.871, 8.939, 4.357], [9.266, 8.651, 9.308], [6.231, 5.628, 5.357], [8.347, 6.251, 9.667], [1.541, 4.645, 5.956], [5.558, 0.557, 9.027], [4.868, 3.423, 5.44], [9.961, 8.071, 1.746], [4.804, 9.947, 2.836], [1.664, 3.094, 0.909], [4.141, 0.886, 5.144], [7.943, 9.815, 2.837], [3.166, 0.658, 0.08], [9.156, 0.847, 0.295], [6.99, 2.728, 6.416], [1.55, 8.274, 9.987], [3.347, 5.258, 9.867], [6.482, 1.731, 3.904], [3.903, 8.034, 10.188], [8.772, 4.226, 4.491], [2.36, 3.218, 8.169], [7.763, 7.92, 6.427], [2.231, 7.245, 6.55], [0.342, 9.794, 3.37], [6.505, 1.776, 1.126], [4.208, 2.392, 1.807], [1.198, 6.619, 4.253], [7.965, 6.309, 2.07], [9.228, 1.275, 4.721], [9.854, 2.97, 6.987], [4.546, 3.076, 9.624], [9.425, 3.638, 10.081], [7.692, 4.843, 7.416], [0.813, 5.966, 10.208], [2.42, 0.995, 3.23], [7.488, 2.587, 9.018], [2.522, 6.786, 1.947], [6.005, 8.208, 8.629], [0.719, 0.449, 8.608], [4.955, 8.21, 6.22], [1.373, 1.361, 5.938], [6.346, 8.797, 0.942], [3.778, 6.214, 4.408], [5.751, 4.346, 2.865], [5.809, 6.388, 0.376], [7.038, 4.331, 0.402], [10.168, 9.244, 6.265], [9.938, 6.586, 6.387], [3.336, 9.546, 7.891], [8.653, 2.619, 2.38], [6.355, 7.713, 3.791], [0.076, 4.812, 2.346], [6.095, 0.441, 6.649], [8.412, 0.376, 7.989], [3.051, 4.138, 3.272], [9.047, 7.87, 4.223], [4.678, 4.784, 7.682], [0.778, 2.734, 3.543]], "Si": [[7.373, 5.896, 0.704], [9.699, 3.638, 3.24], [9.301, 8.871, 2.97], [9.467, 0.036, 9.198], [9.286, 7.987, 5.822], [3.649, 0.088, 3.879], [1.19, 6.204, 5.853], [3.672, 4.101, 8.723], [5.51, 7.94, 10.154]]}}, "run_times": ["melt and quench on the learned potential PET-MAD-S 1.6, 6 runs (96 to 99 atoms): 3,153 to 9,268 s each on 4 vCPUs (AMD EPYC, Intel Xeon).", "r²SCAN+rVV10 relaxation in VASP, 6 runs (96 to 99 atoms): 163 to 496 s each on 16 vCPUs (AMD EPYC, Intel Xeon).", "r²SCAN response to a field in VASP, 4 runs (96 to 99 atoms): 408 to 1,004 s each on 16 vCPUs (AMD EPYC, Intel Xeon).", "r²SCAN+rVV10 force constants in VASP, 4 runs (96 to 99 atoms): 326 to 506 s each on 16 vCPUs (AMD EPYC, Intel Xeon).", "r²SCAN+rVV10 elastic constants in VASP, 6 runs (96 to 99 atoms): 472 to 888 s each on 16 vCPUs (AMD EPYC, Intel Xeon).", "HSE06 levels in VASP, 4 runs (96 to 99 atoms): 90 to 156 s each on 16 vCPUs (AMD EPYC, Intel Xeon).", "r²SCAN optical spectrum in VASP, 4 runs (96 to 99 atoms): 254 to 369 s each on 16 vCPUs (AMD EPYC, Intel Xeon)."]}